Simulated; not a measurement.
{"formula": "Ni3Pd2Cu", "space_group": "C2/m", "property": "relaxed structure and formation energy", "method": {"name": "r²SCAN", "program": "dft", "known_error": "On magnetic metals in our tests, it missed measured formation enthalpies by 0.08 eV per atom and volumes by 2% on average. Its competing phases and elements may have used any of our builds. Put on one zero, their energies agreed within 0.13 meV per atom in nine of ten, but about one magnetic run in fifty ended in another state."}, "notes": ["A learned potential took the relaxation's first steps, and DFT finished it. No distortion of lower symmetry was looked for, except any that an order of spins or orbitals brings, so the crystal may be unstable against one.", "The hull is built from a list of measured and predicted phases of these elements, in the same method. Most of those were relaxed by a learned potential and then loosely by DFT, which in a few left the potential's cell as it was.", "In our tests the cohesive energies of 22 transition metals missed by 0.4 eV per atom on average, and a compound carries its elements' errors in proportion.", "The states at the Fermi level are averaged over about 0.1 eV.", "A label such as Ni1 counts that element's sites, in the structure's order.", "The formation energy is relative to ferromagnetic fcc Ni, fcc Pd (ferromagnetic in r²SCAN, unlike the real metal; the moments lower that metal by about 10 meV per Pd atom) and fcc Cu.", "Our list of phases has no other structure of this formula, so none was compared.", "r²SCAN can give a metal moments that are too large, or that the real one lacks, and can choose the wrong order."], "values": {"formation_energy_eV_per_atom": 0.01, "energy_above_hull_meV_per_atom": 56, "cohesive_energy_eV_per_atom": 4.33, "band_gap_eV": 0.0, "states_at_fermi_level_per_eV_per_atom": 0.88, "unenhanced_sommerfeld_coefficient_mJ_per_K2_per_mol_of_atoms": 2.07, "density_g_per_cm3": 10.2, "volume_Å3_per_atom": 12.28, "magnetic_order": "ferromagnetic", "kind_of_order_is_decided_in_this_method": true, "net_moment_μB_per_formula_unit": 2.71, "dimensions_of_bonding": 3, "is_polar": false, "nearest_neighbours_Å": {"Ni–Ni": 2.4, "Ni–Pd": 2.55, "Pd–Cu": 2.56}, "neighbours": {"Ni1": "8 Ni at 2.41 to 2.61 Å, 3 Pd (2 at 2.58 and 1 at 2.63 Å) and 1 Cu at 2.60 Å [cuboctahedron]", "Ni2": "8 Ni (2 at 2.40, 2 at 2.41 and 4 at 2.60 Å), 2 Pd at 2.55 and 2.56 Å and 2 Cu at 2.60 Å [cuboctahedron]", "Ni3": "8 Ni at 2.41 to 2.61 Å, 3 Pd (2 at 2.58 and 1 at 2.64 Å) and 1 Cu at 2.60 Å [cuboctahedron]", "Pd1": "4 Ni (1 at 2.55, 2 at 2.58 and 1 at 2.63 Å), 3 Cu (2 at 2.57 and 1 at 2.79 Å) and 5 Pd (2 at 2.68 and 3 at 2.76 Å) [cuboctahedron]", "Pd2": "4 Ni (1 at 2.56, 2 at 2.58 and 1 at 2.64 Å), 4 Cu (2 at 2.56 and 2 at 2.74 Å) and 4 Pd (2 at 2.68, 1 at 2.69 and 1 at 2.76 Å) [cuboctahedron]", "Cu": "7 Pd at 2.56 to 2.79 Å, 4 Ni at 2.60 Å and 1 Cu at 2.73 Å [cuboctahedron]"}, "lowest_mixture_of_other_formulas": [{"formula": "Ni", "share_of_atoms": 0.444}, {"formula": "PdCu", "space_group": "Pm-3m", "share_of_atoms": 0.333, "formation_energy_eV_per_atom": -0.124, "structure_is_from": "the Materials Project"}, {"formula": "NiPd3", "space_group": "P4/mmm", "share_of_atoms": 0.222, "formation_energy_eV_per_atom": -0.023, "structure_is_by_analogy": true}], "energy_above_that_mixture_meV_per_atom": 56}, "structure": {"cell": {"a": 11.078, "b": 3.673, "c": 8.134, "beta": 117.04}, "sites": [["Ni", "4i", 0.0475, 0, 0.3917], ["Ni", "4i", 0.2857, 0, 0.6072], ["Ni", "4i", 0.3805, 0, 0.3926], ["Pd", "4i", 0.2076, 0, 0.8582], ["Pd", "4i", 0.4685, 0, 0.1411], ["Cu", "4i", 0.1293, 0, 0.139]], "relaxed_in": "r²SCAN", "before_relaxation": {"source": "a calculated one from the Alexandria database", "space_group": "C2/m", "cell": {"a": 11.184, "b": 3.708, "c": 8.246, "beta": 116.92}, "sites": [["Ni", "4i", 0.0477, 0, 0.3906], ["Ni", "4i", 0.2861, 0, 0.6085], ["Ni", "4i", 0.3796, 0, 0.3914], ["Pd", "4i", 0.2077, 0, 0.8589], ["Pd", "4i", 0.4681, 0, 0.1404], ["Cu", "4i", 0.129, 0, 0.1381]]}}, "run_times": {"relaxation_and_ground_state": ["The learned potential PET-OMat, first guess at the structure, which DFT may not use (12 atoms): 13 s on 4 vCPUs (AMD EPYC).", "r²SCAN single point, 2 runs (12 atoms): 27 s (240 k-points, light settings) and 36 s (72 k-points, spin-polarised) on 4 vCPUs (Intel Xeon).", "r²SCAN single point, 33 runs (spin-polarised): from 14 s (12 atoms, 240 k-points, light settings) to 4.2 min (24 atoms, 360 k-points) on 16 vCPUs, summing to 30 min.", "r²SCAN relaxation, 3 runs (spin-polarised): from 30 s (12 atoms, 240 k-points, 8 steps) to 62 s (24 atoms, 144 k-points, 5 steps) on 16 vCPUs (AMD EPYC), summing to 2.2 min.", "r²SCAN single point, 2 runs (spin-polarised, light settings): 73 s (24 atoms, 120 k-points) and 5.0 min (12 atoms, 240 k-points) on 16 vCPUs (AMD EPYC).", "r²SCAN single point, 6 runs (spin-polarised, light settings): from 5.0 min (24 atoms, 120 k-points) to 59 min (48 atoms, 60 k-points) on 32 vCPUs (Intel Xeon), summing to 1.8 h.", "r²SCAN single point, with its SCF unconverged, 6 runs (spin-polarised, light settings): from 2.3 min to 9.4 min (both of those: 24 atoms, 120 k-points) on 16 vCPUs, summing to 33 min.", "r²SCAN single point with band energies, 2 runs (12 atoms, 784 k-points, bands at 212 k-points, spin-polarised): 42 to 97 s each on 16 vCPUs.", "Together these used 76 vCPU-hours."]}}